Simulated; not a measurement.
{"step": "Al(CH3CH(CH2)CH3)(Cp)* → Al(Cp)* + CH3CH(CH2)CH3*", "abbreviations": {"CH3CH(CH2)CH3": "isobutyl, C4H9", "Cp": "cyclopentadienyl, C5H5"}, "face": "RuAl(110)", "about": "Part of a network of reactions for the thermal atomic layer deposition of RuAl on itself. The slab was cut from the crystal at rev-vdW-DF2's lattice (a = 2.993 Å), and is 6.3 Å thick, with its lowest 50% of atoms held and Al and Ru outermost. In rev-vdW-DF2 its surface energy is 42% above that of the lowest face that was tried, (100), at chemical potentials midway between those of the film's equilibria with its two neighbouring solids. In rev-vdW-DF2's tests of this slab with Cl, CO and an adatom, a finer k-mesh than the energies' moved an energy of adsorption by up to 0.007 eV (0.4%), a wider cell (where the site was the same) by 0.01 eV (0.6%), and more held layers by 0.05 eV (2.7%), where the percentages are of those energies' mean size. The clean slab has no moment in rev-vdW-DF2, but r²SCAN+rVV10 has a magnetic state that is 1 meV an atom lower, which isn't used.", "method": "Plane-wave PAW DFT in our DFT code. rev-vdW-DF2 made the structures and vibrations, from starts that learned potentials proposed, and r²SCAN+rVV10, optB88-vdW and RPBE are single points on those structures. optB88-vdW is close kin to rev-vdW-DF2, so their agreement shows little, and RPBE has no dispersion, so it binds large fragments too weakly. A star marks what is adsorbed. Each fragment is alone in its cell on a clean face, where a film that grows is crowded and rough. Energies are electronic, with no zero-point energy unless they say so. The slab is Al56Ru56, with its lowest 56 atoms held, in a cell of 1.77 nm² by 25 Å, with a dipole correction. Its k-mesh is 2×2 shifted for structures and 3×3 shifted for energies, which are extrapolated from a Gaussian smearing of 0.2 eV. Each energy had a search for lower electronic states. rev-vdW-DF2's also tested for a magnet, and the other methods have spin only where it found one. Wavenumbers are with the slab held still, so by the reduced mass the stretch of a bond to one of its atoms is too low, by up to about half where that atom is much the lighter. Reactants and products are each at their lowest found, and apart, from runs that aren't among those timed here. Atoms count as bonded within 1.22 times the sum of their covalent radii plus 0.1 Å, and hollows of different stacking aren't told apart.", "search": "The learned potential PET-MAD began 36 scans and 80 guesses with the bonds half made, and refined the lowest, which it also tried at 24 other places. Another learned potential climbed from 32 copies of the lowest tops. A second search began from a low pose of Al(CH3CH(CH2)CH3)(Cp)* that DFT had relaxed, and DFT also tried pulling that apart. DFT tried 1 of the lowest paths, and a lower one may exist. Moves between sites and conformers are taken to be faster than the step. One calculator jumped between all these structures, which is the likely cause of any warning on its trajectory's energy.", "known_errors": ["Against 15 barriers of small molecules on Ru, Rh, Ir and NiAl, derived from measurements (three are those of functionals that match molecular beams, one of them RPBE), the mean absolute error was 0.41 eV (46% of the mean size) in rev-vdW-DF2, 0.50 (55%) in r²SCAN+rVV10, 0.35 (39%) in optB88-vdW and 0.16 (18%) in RPBE. On average rev-vdW-DF2 put the 7 from the gas 0.56 eV (77%) too low, the 5 splittings on the surface 0.29 eV (31%) too low and the 3 recombinations 0.28 eV (22%) too high. In rev-vdW-DF2, 29 differences between them of over 0.2 eV (0.87 on average) were 58% off, and 86% had the right sign. So rev-vdW-DF2 missed our pass mark (0.2 eV and 25%, with differences under 50% off and 85% right in sign). RPBE met it. Trends between faces are barely tested. No measured case had a halogen, a precursor or a large ligand, or was on Mo or a silicide.", "In all 26 whole reactions that were checked against tabulated enthalpies (of metal halides, carbonyls and RuO₄), all four methods put the way from the gaseous precursor to the film too far uphill, by a mean 1.6 to 1.9 eV a molecule (47% to 57% of the mean size). Their spread doesn't show this error, and how it's shared among the steps is unknown.", "A random 162 steps were searched again on PET-MAD alone, about three times as hard and from another seed. In rev-vdW-DF2 its top was over 0.1 eV lower (about 14% of a typical barrier) in 24, and that much higher in 11. Only 10 of the lower ones were converged saddles that lead to the products, and those were at most 0.5 eV lower.", "As a test of the program alone, VASP made r²SCAN+rVV10 single points on the same structures for 1099 steps of smaller fragments without spin. Its barriers differed from our DFT code's by a mean 0.004 eV (0.6% of their mean size), and by at most 0.03."], "top_above_the_reactants_eV": {"rev-vdW-DF2": 0.74, "r²SCAN+rVV10": 0.77, "optB88-vdW": 0.84, "RPBE": 1.14, "range": "0.40 eV, 46% of their mean size (0.10 eV without RPBE)"}, "reaction_energy_eV": {"rev-vdW-DF2": 0.05, "r²SCAN+rVV10": 0.0, "optB88-vdW": 0.21, "RPBE": 0.49, "range": "0.49 eV, 261% of their mean size (0.21 eV without RPBE)", "signs": "too near zero to tell"}, "rates": {"about": "By transition-state theory, at kT/h over the highest in free energy of the top and the two sides, with no tunnelling, diffusion or count of equivalent paths. Where two fragments meet, a constant is per site, and is to be multiplied by both coverages. The adsorbate's atoms vibrate harmonically on a rigid slab, with imaginary modes and those under 50 cm⁻¹ raised to that, which understates the entropy of what is loosely bound.", "°C": [200, 300, 400], "forward": {"rev-vdW-DF2_zero_point_change_to_the_top_eV": -0.12, "rev-vdW-DF2_prefactor_over_the_top_at_300_°C_per_s": "3.2e+12", "log10_rate_constant_per_s": {"rev-vdW-DF2": [5.8, 7.0, 7.9], "r²SCAN+rVV10": [5.5, 6.8, 7.7], "optB88-vdW": [4.7, 6.1, 7.1], "RPBE": [1.6, 3.5, 4.9], "range": [4.2, 3.5, 3.0], "range_without_RPBE": [1.1, 0.9, 0.8]}}, "backward": {"rev-vdW-DF2_zero_point_change_to_the_top_eV": -0.03, "rev-vdW-DF2_prefactor_over_the_top_at_300_°C_per_s": "2.2e+13", "log10_rate_constant_per_s": {"rev-vdW-DF2": [6.3, 7.6, 8.5], "r²SCAN+rVV10": [5.4, 6.8, 7.9], "optB88-vdW": [6.9, 8.1, 8.9], "RPBE": [6.7, 7.9, 8.8], "range": [1.5, 1.3, 1.0], "range_without_RPBE": [1.5, 1.3, 1.0]}}}, "in_rev-vdW-DF2": {"apart": {"Al(CH3CH(CH2)CH3)(Cp)*": "Al to 2 Al and 2 Ru; C to 1 Al; C to 1 Ru (×4)", "Al(Cp)*": "Al to 2 Al and 2 Ru; C to 1 Ru (×4)", "CH3CH(CH2)CH3*": "C to 1 Al and 2 Ru; H to 1 Ru (×2); C to 1 Ru"}, "along_the_path": {"top": {"eV_against_the_top_on_the_structures_mesh": 0.0, "parting_Al1–C7_Å": 3.16, "bonded": "Al to 1 Al and 2 Ru; C to 2 Ru; H to 1 Ru; C to 1 Ru (×4)"}, "after": {"eV_against_the_top_on_the_structures_mesh": -0.31, "parting_Al1–C7_Å": 2.88, "bonded": "Al to 1 Al and 2 Ru; C to 2 Ru; H to 1 Ru; C to 1 Ru (×4)"}}, "at_the_top": {"bonds_to_the_slab_Å": {"Al1–Ru(s)": [2.38, 2.59], "Al1–Al(s)": [2.6], "C2–Ru(s)": [2.25, 2.26], "H3–Ru(s)": [1.92], "C15–Ru(s)": [2.23], "C17–Ru(s)": [2.33], "C21–Ru(s)": [2.3], "C23–Ru(s)": [2.24]}, "own_bonds_Å": {"C2–H3": 1.17, "C2–C5": 1.55, "C5–C7": 1.53, "C5–C11": 1.53, "C15–C17": 1.43, "Al1–C19": 2.07, "C17–C19": 1.53, "C19–C21": 1.53, "C15–C23": 1.49, "C21–C23": 1.43}, "bader_charge_e": 0.12, "bader_charges_e": {"Al1": 1.53, "C2": -0.35, "C5": 0.09, "C7": 0.0, "C11": -0.01, "C15": -0.15, "C17": -0.14, "C19": -0.59, "C21": -0.14, "C23": -0.15}, "work_function_eV": {"clean": 4.91, "with_it": 4.15}, "d_band_centre_of_the_bonded_atoms_when_clean_eV": -0.83, "largest_move_of_a_slab_atom_Å": 0.24, "wavenumbers_cm-1": "356i 27 52 85 108 130 152 160 207 211 242 253 256 293 298 301 325 379 385 443 496 552 569 716 722 762 779 782 841 880 890 891 915 928 938 951 962 979 1026 1037 1057 1118 1130 1142 1205 1215 1265 1281 1287 1299 1303 1326 1343 1349 1415 1427 1438 1447 2261 2647 2834 2862 2875 2893 2950 2957 2980 2994 3051 3061 3074 3078", "structure_Å": "Al1 0.00 0.00 1.88; C2 2.29 2.56 1.88; H3 3.45 2.66 1.91; H4 2.21 1.45 2.07; C5 1.76 3.25 3.17; H6 2.63 3.27 3.85; C7 0.69 2.38 3.84; H8 0.43 2.77 4.84; H9 1.05 1.35 3.98; H10 -0.23 2.38 3.24; C11 1.27 4.69 3.07; H12 0.34 4.77 2.48; H13 1.05 5.08 4.08; H14 2.02 5.36 2.61; C15 3.22 -2.76 2.20; H16 4.18 -3.09 2.61; C17 2.74 -1.42 2.31; H18 3.37 -0.64 2.73; C19 1.25 -1.45 2.67; H20 1.20 -1.36 3.78; C21 0.85 -2.88 2.32; H22 -0.05 -3.30 2.76; C23 2.04 -3.67 2.18; H24 2.12 -4.69 2.57; Al(s) 1.13 -1.09 -0.18; Ru(s) 1.14 1.59 0.19; Ru(s) -1.39 -0.21 -0.04; Ru(s) 3.48 3.25 0.09; Ru(s) 3.52 -1.90 0.16; Ru(s) 1.09 -3.66 0.16"}}, "notes": ["Whatever has over nine atoms other than H is in a wider cell than the rest. Each energy is taken against its own cell's clean slab."], "doubts": ["Some of these results are doubtful; see the notes after them."], "notes_on_the_results": {"doubts": ["Al(CH3CH(CH2)CH3)(Cp)* has a ring that lies on the slab, and holds its Al by only one carbon, so it's well on the way to splitting.", "Al(Cp)* has a ring that lies on the slab, and holds its Al by only one carbon, so it's well on the way to splitting."]}, "run_times": ["a search for a fragment's poses with the learned potential PET-MAD (136 atoms): 1,370 s on 16 vCPUs (AMD EPYC).", "a search for a step's saddles with the learned potential PET-MAD, 2 runs (136 atoms): 2,166 to 5,900 s each on 16 vCPUs (Intel Xeon).", "rev-vdW-DF2 search for a saddle and its ends in our DFT code, with the learned potential PET-MAD choosing the steps, 4 runs (136 atoms): 884 to 4,019 s each on 16 vCPUs (AMD EPYC, Intel Xeon).", "rev-vdW-DF2 relaxation of a slab in our DFT code (112 atoms): 59 s on 16 vCPUs (Intel Xeon).", "rev-vdW-DF2 single point on a slab in our DFT code, with a search for lower electronic states, 3 runs (112 to 136 atoms): 43 to 1,091 s each on 16 vCPUs (AMD EPYC, Intel Xeon).", "r²SCAN+rVV10 single point on a slab in our DFT code, with a search for lower electronic states, 2 runs (112 to 136 atoms): 177 to 278 s each on 16 vCPUs (AMD EPYC).", "optB88-vdW single point on a slab in our DFT code, with a search for lower electronic states, 2 runs (112 to 136 atoms): 84 to 302 s each on 16 vCPUs (AMD EPYC, Intel Xeon).", "RPBE single point on a slab in our DFT code, with a search for lower electronic states, 2 runs (112 to 136 atoms): 62 to 69 s each on 16 vCPUs (AMD EPYC).", "searches for saddles and their ends with a learned potential, and not DFT (136 atoms): 19 s on one shared H100.", "rev-vdW-DF2 force constants of an adsorbate by finite differences in our DFT code, 4 runs (136 atoms): 914 to 3,232 s each on 16 vCPUs (AMD EPYC, Intel Xeon)."]}